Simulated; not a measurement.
{"what": "The least recoil energy that knocks MoS off a surface, as in sputtering and in the ion step of plasma atomic layer etching", "surface": "bare Mo(110), then modified (added S: 4 in the cell, or 4.8 per nm²)", "kick": "It's given to the group MoS, led by its Mo, with ligands that it shared with its neighbours, along the outward normal. All its atoms get the same velocity, whereas a real collision usually hits one. Of a recoil of the Mo alone, only 75% would be the motion of the group as a whole, so its threshold could be quite different.", "series": "Other records change the material, its ending, the modifier, its coverage, the kicked atoms or the angle.", "method": "Born–Oppenheimer molecular dynamics in plane-wave PAW DFT, with r²SCAN in VASP, a cutoff of 400 eV and no dipole correction. It has a shifted 2×2 mesh, Gaussian smearing of 0.2 eV, whose free energy it follows, and the PAW files Mo and S.", "search": "The kicked atoms are given one common velocity, and the rest start still, at 0 K. Velocity Verlet moves them on VASP's forces, with no thermostat and a time step that keeps each move under about 0.1 Å. As bonds stretch, the electrons are solved again from spin-polarised starts, and a lower state is taken. A trial near the threshold then goes back to about where that state became the lower. The energy that it still gains is added to the outward motion of the kicked atoms and their ligands. A trial ends once the leading atom has turned back, or has come clear, with whatever it carries, by 2.5 Å more than the covalent radii's sum and at least 4 Å, or by 0.8 Å less once it's over the whole slab and pulled by under 0.2 eV/Å. One that does neither in 1.6 ps or 700 steps, or that nears the slab's next image, counts as not leaving. One that is clear counts as leaving if it has energy to spare. That is its kinetic energy along the normal, less the binding that remains and the numerical drift of the total energy, of which a hot molecule, or one with atoms that weren't kicked, is charged only its rise's share. The binding comes from the slab and the fragment calculated apart, each neutral and as it stands. Kicks are tried until one that takes it off and one that doesn't lie within 6%. That assumes that a stronger kick never does less, which can fail where the atom runs into others or can take them with it. Where that seemed likely, a weaker kick was tried too.", "limits": "This is one site and one direction, and counts only the first flight. What leaves is taken to be neutral, and the electrons stay in their lowest state that was found. Their total spin is free to change, which a real flight may be too quick for, and would then cost more. There are no vibrations, which would spread the threshold, and no spin–orbit coupling, which would lower it for a heavy open-shell atom. It isn't the ion energy at which sputtering begins, since an ion passes on only part of its energy, and that has to be turned outwards.", "check_against_measurements": "Three thresholds in r²SCAN were checked against electron-beam damage. A threshold's largest part is the energy to free an atom, which was checked by 24 elements' cohesive energies, without zero-point or spin–orbit terms. In r²SCAN those are a mean of 0.36 eV (6%) off, and the differences between elements 0.51 eV (25%), of which 94% have the right sign. The three thresholds meet the marks that were set beforehand, but those differences miss theirs, of 20%, so a comparison between elemental solids is rough. Mo's own cohesive energy is 5.70 eV, 16.5% under the measured one (Kittel, 2005). Its bonds to other elements weren't checked.", "slab": "Mo₆₀S₄, over 84 Å². The slab was cut from the bulk crystal, with 5 atomic layers. The lowest 2 are held at the bulk's places. The modified layer is the lowest, in r²SCAN+rVV10 in our DFT code, of those that learned potentials proposed after 7,823 trial structures. A plasma leaves a layer that is less ordered, and often thicker. Its lattice is r²SCAN+rVV10's, from our DFT code. Its free atoms were relaxed in r²SCAN in VASP, to a largest force of 0.02 eV/Å.", "threshold_in_r²SCAN": {"eV": 10.9, "between_eV": [10.87, 11.47], "found": "where the spare energy vanishes, by interpolation", "the_Mo_leaves_just_above_it_as": "MoS", "ratio_to_the_frozen_removal_energy": 1.07}, "the_kicked_atoms": {"about": "In r²SCAN, before the kick. Bonds are judged by distance, up to 1.25 times the covalent radii's sum, but none is counted between a compound's cations, and only one for an H on a non-metal. Bader's charges scatter by about 0.1 e between like atoms.", "kicked_mass_Da": 128.0, "depth_of_the_Mo_under_the_highest_atom_Å": 1.74, "bonds_to_the_rest_Å": {"Mo–Mo": [2.7, 2.71, 2.72, 2.73, 2.76, 2.77, 3.14, 3.14, 3.16, 3.19], "Mo–S": [2.78], "S–Mo": [2.41, 2.41]}, "bonds_within_the_group_Å": {"Mo–S": [2.44]}, "in_the_way": "Going straight, a kicked Mo would pass 2.29 Å from S 63. They're 2.78 Å apart at rest, and their covalent radii sum to 2.59. So it probably has to squeeze past, and the threshold may not be a measure of its bonds alone.", "Bader_charges_e": {"the_kicked_Mo": 0.34, "the_whole_group": -0.36, "mean_of_the_atoms_that_hold_it": {"Mo": 0.14, "S": -0.81}}}, "frozen_removal_energy": {"about": "The energy to take the kicked atoms far away with every atom frozen, theirs and the slab's, as single points on the r²SCAN structure. The slab and the free atoms are each neutral, and each the lowest that a few starting spins led to. The other methods start from r²SCAN's electronic states, and only rVV10 has long-range dispersion. Nothing relaxes, so it's more than a desorption energy.", "eV": {"r²SCAN": 10.19, "r²SCAN+rVV10": 10.78, "PBEsol": 11.73, "RPBE": 9.2}, "the_methods": "agree that it costs energy", "spread_eV": 2.54, "spread_%_of_r²SCAN's": 24.9, "moments_in_r²SCAN_μB": {"free MoS": 4, "the slab that is left": 0.0}}, "trials_in_r²SCAN": [{"kick_eV": 10.87, "outcome": "MoS comes clear, but would fall back", "after_fs": 345, "steps_calculated": 97, "highest_rise_of_the_group's_centre_Å": 4.95, "kinetic_energy_along_the_normal_eV": 0.13, "binding_that_remains_eV": 0.24, "spare_eV": -0.08, "gained_by_changes_of_spin_state_eV": 0.01, "drift_of_the_total_energy_%_of_the_kick": -0.5}, {"kick_eV": 11.47, "outcome": "MoS leaves", "after_fs": 245, "steps_calculated": 76, "highest_rise_of_the_group's_centre_Å": 4.91, "kinetic_energy_along_the_normal_eV": 0.72, "binding_that_remains_eV": 0.21, "spare_eV": 0.56, "gained_by_changes_of_spin_state_eV": 0.02, "drift_of_the_total_energy_%_of_the_kick": -0.6}, {"kick_eV": 14.57, "outcome": "MoS leaves", "after_fs": 161, "steps_calculated": 68, "highest_rise_of_the_group's_centre_Å": 5.09, "kinetic_energy_along_the_normal_eV": 3.87, "binding_that_remains_eV": 0.19, "spare_eV": 3.75, "gained_by_changes_of_spin_state_eV": 0.02, "drift_of_the_total_energy_%_of_the_kick": -0.5}], "the_slowest_flight_that_left": {"about": "In r²SCAN, after the kick of 11.47 eV. The rise, the kinetic energy and the pull are along the normal, for the centre of mass of the kicked atoms with any ligands that hung on them, less any that have broken away. Their moment is that within the PAW spheres, which hold only part of it.", "columns": ["fs", "rise_Å", "kinetic_energy_eV", "the_cell's_potential_energy_eV", "pull_back_eV_per_Å", "moment_μB"], "rows": [[13.99, 0.56, 9.73, 1.64, 4.48, 0.0], [27.81, 1.06, 7.67, 3.26, 3.68, 0.0], [42.6, 1.54, 6.08, 4.7, 3.14, 0.0], [59.45, 2.02, 4.81, 5.81, 2.47, 1.83], [79.73, 2.53, 3.59, 7.3, 2.29, 2.6], [105.84, 3.08, 2.42, 8.24, 1.92, 2.67], [131.94, 3.53, 1.66, 8.86, 1.43, 2.8], [166.96, 4.03, 1.09, 9.36, 0.8, 3.16], [208.21, 4.52, 0.82, 9.1, 0.36, 3.08]], "hardest_pull_eV_per_Å": 4.48, "at_a_rise_of_Å": 0.56, "as_MoS_comes_clear": {"angle_from_the_normal_deg": 4, "kinetic_energy_of_its_sideways_motion_eV": 0.0, "kinetic_energy_of_its_rotation_and_vibration_eV": 0.4, "kinetic_energy_of_the_slab_eV": 0.79, "largest_move_of_an_atom_of_the_slab_Å": 0.7}}, "tests_of_the_method": {"The frozen removal energy in r²SCAN on a shifted 4×4 mesh": {"eV": 10.28, "difference_eV": 0.09, "difference_%": 0.8}}, "structure": {"about": "In Å, with atoms counted from 0.", "cell": [[10.428, 0.0, 0.0], [-3.792, 8.044, 0.0], [0.0, 0.0, 24.7]], "symbols": ["Mo", "Mo", "Mo", "Mo", "Mo", "Mo", "Mo", "Mo", "Mo", "Mo", "Mo", "Mo", "Mo", "Mo", "Mo", "Mo", "Mo", "Mo", "Mo", "Mo", "Mo", "Mo", "Mo", "Mo", "Mo", "Mo", "Mo", "Mo", "Mo", "Mo", "Mo", "Mo", "Mo", "Mo", "Mo", "Mo", "Mo", "Mo", "Mo", "Mo", "Mo", "Mo", "Mo", "Mo", "Mo", "Mo", "Mo", "Mo", "Mo", "Mo", "Mo", "Mo", "Mo", "Mo", "Mo", "Mo", "Mo", "Mo", "Mo", "Mo", "S", "S", "S", "S"], "positions": [[-0.474, 4.692, 2.0], [0.0, 7.373, 2.0], [1.422, 0.67, 2.0], [1.896, 3.352, 2.0], [2.37, 6.033, 2.0], [4.266, 2.011, 2.0], [4.74, 4.692, 2.0], [5.214, 7.373, 2.0], [6.636, 0.67, 2.0], [7.11, 3.352, 2.0], [-2.844, 6.033, 2.0], [-0.948, 2.011, 2.0], [0.948, 5.362, 4.223], [5.214, 0.0, 4.223], [2.844, 1.341, 4.223], [3.318, 4.022, 4.223], [3.792, 6.703, 4.223], [5.688, 2.681, 4.223], [6.162, 5.362, 4.223], [0.0, 0.0, 4.223], [8.058, 1.341, 4.223], [-1.896, 4.022, 4.223], [-1.422, 6.703, 4.223], [0.474, 2.681, 4.223], [2.369, 6.044, 6.425], [6.642, 0.674, 6.472], [4.27, 2.008, 6.425], [4.739, 4.69, 6.468], [5.218, 7.367, 6.447], [7.109, 3.354, 6.447], [-2.843, 6.035, 6.468], [1.418, 0.674, 6.42], [-0.956, 2.007, 6.472], [-0.473, 4.682, 6.426], [0.002, 7.37, 6.462], [1.895, 3.347, 6.46], [3.777, 6.708, 8.732], [8.068, 1.324, 8.66], [5.699, 2.667, 8.73], [6.161, 5.363, 8.693], [-0.003, 0.007, 8.733], [-1.89, 4.005, 8.735], [-1.432, 6.688, 8.598], [2.842, 1.335, 8.692], [0.5, 2.708, 8.643], [0.953, 5.36, 8.693], [5.184, 0.006, 8.644], [3.336, 4.021, 8.598], [5.224, 7.361, 10.953], [-0.989, 1.983, 10.898], [7.101, 3.369, 10.87], [-2.761, 6.067, 10.836], [1.434, 0.632, 10.809], [-0.475, 4.741, 10.856], [-0.033, 7.345, 10.789], [4.235, 2.036, 10.851], [1.935, 3.361, 10.798], [2.395, 5.996, 10.809], [6.679, 0.684, 10.907], [4.659, 4.659, 10.821], [8.282, 0.863, 12.697], [4.93, 0.342, 12.567], [0.388, 3.111, 12.568], [-4.235, 5.29, 12.537]], "held_atoms": [0, 1, 2, 3, 4, 5, 6, 7, 8, 9, 10, 11, 12, 13, 14, 15, 16, 17, 18, 19, 20, 21, 22, 23], "kicked_atoms": [48, 60], "direction_of_the_kick": [0, 0, 1], "moves_of_over_0.2_Å_by_the_end_of_the_trial_at_11.47_eV": {"Mo 48": [-0.33, 0.76, 4.78], "Mo 49": [0.0, 0.14, -0.19], "Mo 54": [-0.04, 0.0, 0.21], "Mo 56": [0.03, 0.03, 0.22], "Mo 58": [0.03, 0.07, -0.23], "S 60": [0.45, -1.07, 5.3], "S 61": [0.52, -0.47, -0.05], "S 62": [0.07, -0.67, 0.01], "S 63": [0.18, -0.36, 0.09]}}, "run_times": ["r²SCAN relaxation in VASP (64 atoms): 1,052 s on 32 vCPUs (AMD EPYC).", "single point in VASP (r²SCAN), 7 runs (62 to 64 atoms): 267 to 1,009 s each on 32 vCPUs (AMD EPYC, Intel Xeon).", "single points of a free atom or molecule in VASP, in several spin states (r²SCAN), 4 runs (2 atoms): 351 to 478 s each on 16 vCPUs (AMD EPYC, Intel Xeon).", "a leg of a r²SCAN trajectory in VASP, 11 runs (64 atoms): 1,860 to 5,830 s each on 32 vCPUs (AMD EPYC).", "single points in VASP (r²SCAN, r²SCAN+rVV10, PBEsol, RPBE), 2 runs (62 to 64 atoms): 302 to 464 s each on 32 vCPUs (Intel Xeon).", "single points of a free atom or molecule in VASP, in several spin states (r²SCAN, r²SCAN+rVV10, PBEsol, RPBE) (2 atoms): 333 s on 16 vCPUs (AMD EPYC).", "r²SCAN single point in VASP, with Bader's charges by critic2 (64 atoms): 165 s on 32 vCPUs (AMD EPYC)."]}